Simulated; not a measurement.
{"formula": "CsAuO", "space_group": "I4/mmm", "property": "spin–orbit splittings at the band edges", "method": {"name": "r²SCAN with spin–orbit coupling", "program": "dft", "known_error": "In our tests on 11 semiconductors with no atom heavier than tellurium, r²SCAN's split-off energies were typically 5% under the measured ones (in Carrier and Wei, arXiv:cond-mat/0403409), while its gaps are usually too narrow, and its spin splittings have had only one test against measurement (Sakano et al., arXiv:1205.3005)."}, "notes": ["The bands, and so the gap, were made self-consistent with spin–orbit coupling, with no atom moved.", "The crystal has an inversion, which with time reversal keeps every level twofold, so no band's spins are split.", "Coordinates of k are in the reciprocal axes of the conventional cell.", "The remaining notes are on the crystal's structure and ground state.", "In our tests on compounds of Rh, Ir, Pd, Pt or Au with oxygen or a halogen, the gap in r²SCAN+rVV10 was typically 30 to 50% narrower than HSE06's, which may itself be too wide."], "caution": "The crystal's structure or ground state is in some doubt; see the notes after the results.", "structure": {"cell": {"a": 10.092, "c": 6.137}, "sites": [["Cs", "8i", 0.2981, 0, 0], ["Au", "8h", 0.3532, 0.3532, 0], ["O", "8j", 0.2163, 0.5, 0]], "relaxed_in": "r²SCAN+rVV10", "starting_structure": "a calculated one from the Materials Project"}, "values": {"r²SCAN_gap_without_the_coupling_eV": 1.61, "r²SCAN_gap_with_the_coupling_eV": 1.52, "valence_top_at": "zone-boundary point k = (0.5, 0.5, 0)", "conduction_bottom_at": "Γ", "valence_spin_splitting_meV": 0, "valence_spin_splitting_coefficient_α_eV_Å": 0, "conduction_spin_splitting_meV": 0, "conduction_spin_splitting_coefficient_α_eV_Å": 0}, "ground_state": {"method": "r²SCAN+rVV10", "program": "dft", "energy_above_hull_meV_per_atom": 0, "magnetic_order": "none"}, "notes_on_the_results": {"notes": ["Without the coupling, neither edge is a threefold level that lies clear of the other bands, so no split-off energy is given.", "The remaining notes are on the crystal's structure and ground state.", "Learned potentials relaxed some other structures of this formula and put them higher, and DFT didn't calculate them, so one may still be lower."]}, "run_times": {"this_property": ["r²SCAN single point, 2 runs (12 atoms): 7 s (32 k-points) and 13 s (160 k-points) on 4 vCPUs (AMD EPYC).", "r²SCAN single point with band energies, 2 runs (12 atoms, 32 k-points): 8 s (bands at 7 k-points) and 13 s (bands at 34 k-points) on 4 vCPUs (AMD EPYC).", "r²SCAN+SOC single point with band energies (12 atoms, 32 k-points, with a search for the band edges over many further k-points): 11 s on 16 vCPUs (AMD EPYC).", "Together these used 5.7 vCPU-minutes."]}}